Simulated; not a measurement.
{"formula": "AuTa2Se6", "space_group": "C2/m", "property": "Bader charges", "method": {"name": "r²SCAN+rVV10, with Bader's analysis of the density", "program": "our DFT code", "known_error": "In our tests on over 100 crystals, our DFT code's and VASP's mean charges of an element differed by 0.01 e in the median, and by about 0.3 e at most, in perchlorates, where our DFT code's match a calculation with all the electrons."}, "notes": ["Sites are numbered by element in the order of the structure's list, and are given only where an element's atoms differ by 0.05 e or more.", "A Bader charge is not an oxidation state: in a salt it's usually smaller, and in an alloy it also counts how the atoms share the space.", "Our own script averages the atoms' charges, and gives any maximum of the density on a bond between two like atoms of a non-metal or metalloid to those atoms.", "Electrons between the atoms, as in an electride, count as an atom's unless the density has a maximum there.", "The values leave out spin–orbit coupling."], "values": {"mean_charges_e": {"Au": 0.03, "Ta": 1.81, "Se": -0.61}, "charges_of_unlike_sites_e": {"Se1": -0.55, "Se2": -0.55, "Se3": -0.73}, "mean_basin_volumes_Å3": {"Au": 21.7, "Ta": 13.2, "Se": 26.1}}, "structure": {"cell": {"a": 12.614, "b": 3.419, "c": 10.57, "beta": 115.99}, "sites": [["Au", "2a", 0, 0, 0], ["Ta", "4i", 0.3162, 0, 0.7063], ["Se", "4i", 0.0124, 0, 0.2444], ["Se", "4i", 0.2226, 0, 0.1322], ["Se", "4i", 0.3407, 0, 0.4594]], "relaxed_in": "r²SCAN+rVV10", "starting_structure": "a calculated one from the Alexandria database"}, "ground_state": {"method": "r²SCAN+rVV10", "program": "our DFT code", "energy_above_hull_meV_per_atom": 19, "magnetic_order": "none"}, "run_times": {"this_property": ["Our DFT code, r²SCAN+rVV10 single point with Bader charges (9 atoms, 432 k-points): 18 s on 16 vCPUs (AMD EPYC)."]}}